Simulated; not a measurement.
{"formula": "Na2SrCoV2O8", "space_group": "P2_1/c", "property": "relaxed structure and formation energy", "method": {"name": "r²SCAN+U (U = 2.3 eV on Co and 1 eV on V)", "program": "dft", "known_error": "On oxides and halides with a U in our tests, it missed measured formation enthalpies by 0.03 eV per atom and volumes by 1% on average. Its competing phases and elements may have used any of our builds. Put on one zero, their energies agreed within 0.13 meV per atom in nine of ten, but about one magnetic run in fifty ended in another state."}, "notes": ["A learned potential took the relaxation's first steps, and DFT finished it. No distortion of lower symmetry was looked for, except any that an order of spins or orbitals brings, so the crystal may be unstable against one.", "The hull is built from a list of measured and predicted phases of these elements, in the same method. Most of those were relaxed by a learned potential and then loosely by DFT, which in a few left the potential's cell as it was.", "The energies of the metals with a U, and of O₂, F₂ and Cl₂, each have a shift that is fitted to measured formation enthalpies.", "A label such as Na1 counts that element's sites, in the structure's order.", "The formation energy is relative to bcc Na, fcc Sr (ferromagnetic in r²SCAN, unlike the real metal; the moments lower that metal by about 8 meV per Sr atom), Co's fitted energy, V's fitted energy and O₂'s fitted energy.", "Our list of phases has no other structure of this formula, so none was compared.", "In our tests on oxides, the gap in r²SCAN with a U missed measured ones by 0.5 eV on average, and was about as often too wide as too narrow.", "r²SCAN+U can choose the wrong magnetic order, or give one to a crystal that really has none."], "caution": "Some of these results are doubtful; see the notes after them.", "values": {"formation_energy_eV_per_atom": -2.447, "energy_above_hull_meV_per_atom": 0, "band_gap_eV": 2.91, "gap_is_direct": false, "least_direct_gap_eV": 2.97, "density_g_per_cm3": 3.93, "volume_Å3_per_atom": 12.74, "magnetic_order": "ferromagnetic", "kind_of_order_is_decided_in_this_method": false, "net_moment_μB_per_formula_unit": 3.0, "dimensions_of_bonding": 3, "is_polar": false, "nearest_neighbours_Å": {"V–O": 1.68, "Co–O": 2.02, "Na–O": 2.27, "Sr–O": 2.52}, "neighbours": {"Na1": "7 O at 2.27 to 2.92 Å [1 more O at 3.04 Å]", "Na2": "8 O at 2.28 to 2.95 Å [1 more O at 3.33 Å]", "Sr": "10 O at 2.52 to 3.03 Å", "Co1 and Co2": "6 O at 2.02 to 2.19 Å [CoO₆ octahedron, angles 82 to 98°]", "V1 and V2": "4 O at 1.68 to 1.73 Å [VO₄ tetrahedron, angles 107 to 115°]", "O1 and O8": "1 V at 1.72 Å, 1 Co at 2.12 to 2.19 Å (V–O–Co 174 to 179°), 3 Na (2 at 2.44 to 2.57 and 1 at 2.88 to 2.92 Å) and 1 Sr at 2.81 to 2.84 Å", "O2, O6 and O7": "1 V at 1.71 to 1.73 Å, 1 Co at 2.02 to 2.07 Å (V–O–Co 137 to 152°), 2 Na (1 at 2.39 to 2.61 and 1 at 2.74 to 2.95 Å) and 1 Sr at 2.52 to 2.79 Å", "O3": "1 V at 1.73 Å, 1 Co at 2.09 Å (V–O–Co 133°), 1 Na at 2.46 Å and 1 Sr at 2.52 Å", "O4": "1 V at 1.68 Å, 1 Na at 2.27 Å and 2 Sr at 2.74 and 3.03 Å", "O5": "1 V at 1.69 Å, 1 Na at 2.28 Å and 2 Sr at 2.64 and 2.98 Å"}, "shortest_distances_of_other_pairs_Å": {"Na–V": 2.99, "Na–Co": 3.12, "Sr–V": 3.34, "Sr–Co": 3.44, "Co–V": 3.51, "Na–Sr": 3.65, "Na–Na": 3.65}, "lowest_mixture_of_other_formulas": [{"formula": "NaSrVO4", "space_group": "P2_1/c", "share_of_atoms": 0.333, "formation_energy_eV_per_atom": -2.775, "structure_is_from": "OQMD"}, {"formula": "Na4V2O7", "space_group": "C2/c", "share_of_atoms": 0.309, "formation_energy_eV_per_atom": -2.334, "structure_is_from": "the Materials Project"}, {"formula": "SrCo2V2O8", "space_group": "I4_1cd", "share_of_atoms": 0.309, "formation_energy_eV_per_atom": -2.308, "structure_is_from": "the Materials Project"}, {"formula": "CoO", "space_group": "P6_3mc", "share_of_atoms": 0.048, "formation_energy_eV_per_atom": -1.233, "structure_is_from": "the Materials Project"}], "energy_above_that_mixture_meV_per_atom": -26}, "measured": ["Measured at an unlisted temperature: a = 13.677 Å, b = 5.502 Å, c = 9.577 Å and β = 90.01° (Sanjeewa et al., Journal of Solid State Chemistry, 2015; COD 1561568). The relaxed volume is 1.0% smaller. In the measured cell, the relaxed fractional coordinates put every atom within 0.10 Å of its measured place.", "Measured: volume 12.87 Å³/atom (293 K, diffraction)."], "structure": {"cell": {"a": 13.637, "b": 5.474, "c": 9.556, "beta": 89.85}, "sites": [["Na", "4e", 0.0835, 0.0228, 0.3164], ["Na", "4e", 0.4171, 0.5361, 0.149], ["Sr", "4e", 0.2491, 0.5611, 0.458], ["Co", "2a", 0, 0, 0], ["Co", "2b", 0.5, 0, 0], ["V", "4e", 0.1348, 0.0193, 0.6478], ["V", "4e", 0.365, 0.0387, 0.315], ["O", "4e", 0.0733, 0.0092, 0.8047], ["O", "4e", 0.0832, 0.6909, 0.037], ["O", "4e", 0.1201, 0.1878, 0.0832], ["O", "4e", 0.2463, 0.0332, 0.3634], ["O", "4e", 0.2519, 0.5599, 0.1816], ["O", "4e", 0.3823, 0.0037, 0.1367], ["O", "4e", 0.4154, 0.1879, 0.8638], ["O", "4e", 0.4252, 0.6871, 0.9054]], "relaxed_in": "r²SCAN+U (U = 2.3 eV on Co and 1 eV on V)", "before_relaxation": {"source": "a measured one from the Crystallography Open Database", "space_group": "P2_1/c", "cell": {"a": 13.677, "b": 5.502, "c": 9.577, "beta": 90.01}, "sites": [["Na", "4e", 0.083, 0.0183, 0.3195], ["Na", "4e", 0.417, 0.5188, 0.1502], ["Sr", "4e", 0.2495, 0.5529, 0.463], ["Co", "2a", 0, 0, 0], ["Co", "2b", 0.5, 0, 0], ["V", "4e", 0.1352, 0.0169, 0.6502], ["V", "4e", 0.3643, 0.031, 0.317], ["O", "4e", 0.0763, 0.0059, 0.8067], ["O", "4e", 0.0848, 0.6963, 0.0428], ["O", "4e", 0.1174, 0.1966, 0.0808], ["O", "4e", 0.2471, 0.0223, 0.359], ["O", "4e", 0.2515, 0.5517, 0.1821], ["O", "4e", 0.3843, 0.0075, 0.1399], ["O", "4e", 0.4138, 0.1977, 0.8723], ["O", "4e", 0.4224, 0.6957, 0.9049]]}}, "notes_on_the_results": {"notes": ["Through its 7 O, Na1 shares a face with 1 Sr, edges with 3 Na, 1 Sr, 3 Co and 2 V, and corners with 2 Na, 3 Sr and 3 V. Through its 8 O, Na2 shares faces with 2 Sr and 1 Co, edges with 3 Na, 2 Co and 3 V, and corners with 4 Na, 3 Sr and 2 V. Through its 10 O, Sr shares faces with 3 Na and 2 Co, edges with 1 Na and 4 V, and corners with 6 Na, 4 Sr and 2 V. Through its 6 O, Co1 shares faces with 2 Sr, edges with 6 Na, and corners with 6 V. Through its 6 O, Co2 shares faces with 2 Na and 2 Sr, edges with 4 Na, and corners with 6 V. Through its 4 O, V1 shares edges with 2 Na and 2 Sr, and corners with 3 Na, 1 Sr and 3 Co. Through its 4 O, V2 shares edges with 3 Na and 2 Sr, and corners with 2 Na, 1 Sr and 3 Co.", "The CoO in the mixture lies 4 meV per atom below its usual form, which is in space group Fm-3m (COD 1533087).", "The relaxed crystal is itself among the listed phases, one from the Materials Project, and the Materials Project or the COD lists a sample in its space group.", "The magnetic order is undecided, since the lowest states are too close to rank with confidence.", "Occupations of the d shells' natural orbitals, out of 1 for each spin, with U = 2.3 eV on Co and 1 eV on V: Co1, majority 1.00, 0.99 × 3, 0.98 and minority 0.99, 0.98, 0.12, 0.10, 0.04; Co2, majority 1.00 × 2, 0.99 × 2, 0.98 and minority 0.99, 0.98, 0.13, 0.09, 0.04; V1, majority 0.36 × 2, 0.35, 0.30 × 2 and minority 0.36, 0.35, 0.34, 0.30, 0.29; V2, majority 0.37, 0.36 × 2, 0.30 × 2 and minority 0.36, 0.35, 0.34, 0.30, 0.29.", "The electrons with a U may settle in several states, and this is the lowest that a search found in this cell.", "The band gap is indirect, from the zone-boundary point k = (0, 0.5, 0.5) to Γ. Both edges of the gap belong to the minority spin. The least direct gap within one spin lies at Γ. Here k is in the reciprocal axes of the conventional cell."]}, "run_times": {"relaxation_and_ground_state": ["The learned potential PET-OMat, first guess at the structure, which DFT may not use (56 atoms): 14 s on 4 vCPUs (Intel Xeon).", "r²SCAN+U single point, 24 runs (spin-polarised): from 13 s (56 atoms, 8 k-points, light settings) to 2.5 min (112 atoms, 30 k-points) on 16 vCPUs, summing to 21 min.", "r²SCAN+U single point (56 atoms, 8 k-points, light settings): 28 s on 4 vCPUs (Intel Xeon).", "r²SCAN+U search for the lowest filling of the orbitals (56 atoms, 4 k-points, spin-polarised, light settings): 15 min on 16 vCPUs (Intel Xeon).", "r²SCAN+U search for the lowest filling of the orbitals (56 atoms, 4 k-points, spin-polarised, light settings): 2.2 min on 4 vCPUs (Intel Xeon).", "r²SCAN+U relaxation (56 atoms, 16 k-points, spin-polarised, 6 steps): 45 s on 16 vCPUs (AMD EPYC).", "r²SCAN+U single point with band energies, 2 runs (56 atoms, 60 k-points, spin-polarised): 59 s (bands at 23 k-points) and 2.1 min (bands at 44 k-points) on 16 vCPUs.", "Together these used 11 vCPU-hours."]}}